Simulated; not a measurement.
{"formula": "Ru3PtGa4", "space_group": "Pmmm", "property": "plasma frequency and Fermi velocity", "method": {"name": "r²SCAN", "program": "The DFT code and BoltzTraP2 26.3.1", "known_error": "In our tests on 28 metals, its plasma frequencies missed the measured ones by 13% in the median and were mostly too high, most of all in the magnets Fe and FeSn, at 1.7 and 2.6 times the measured."}, "notes": ["BoltzTraP2 interpolated the bands from 792 irreducible k-points. The sums over the Fermi surface are at 300 K, without spin–orbit coupling. The plasma frequency is Drude's, unscreened. All electrons are taken to have one mean free path λ, which isn't calculated. Correlations that make electrons heavier are left out."], "values": {"plasma_frequency_eV": 5.19, "rms_fermi_velocity_1e5_m_per_s": 6.72, "resistivity_times_mean_free_path_1e-16_ohm_m2": 13.2, "lowest_plasma_frequency_eV": 4.61, "highest_plasma_frequency_eV": 5.58, "resistivity_times_mean_free_path_along_best_axis_1e-16_ohm_m2": 11.8, "resistivity_times_mean_free_path_along_worst_axis_1e-16_ohm_m2": 16.7}, "structure": {"cell": {"a": 3.073, "b": 4.213, "c": 8.479}, "sites": [["Ru", "1a", 0, 0, 0], ["Ru", "2r", 0, 0.5, 0.2572], ["Pt", "1c", 0, 0, 0.5], ["Ga", "1f", 0.5, 0.5, 0], ["Ga", "1h", 0.5, 0.5, 0.5], ["Ga", "2s", 0.5, 0, 0.2406]], "relaxed_in": "r²SCAN", "starting_structure": "a calculated one from the Alexandria database"}, "ground_state": {"method": "r²SCAN", "program": "dft", "energy_above_hull_meV_per_atom": 12, "magnetic_order": "none"}, "notes_on_the_results": {"notes": ["The plasma frequency is 5.58 eV along b, 5.33 along a and 4.61 along c, with a root mean square of 5.19. On their own k-mesh, these sums have 0.31 states per eV and atom at the Fermi level.", "The resistivity times λ is 11.8 × 10⁻¹⁶ Ω m² along b, 12.1 along a and 16.7 along c, with a harmonic mean of 13.2.", "The remaining notes are on the crystal's structure and ground state.", "The crystal lies 12 meV per atom above another structure of this formula, one built by analogy with a form of Sc₄Ru₃Pt, in space group R-3m."]}, "run_times": {"this_property": ["r²SCAN single point with band energies (8 atoms, 420 k-points, bands at 130 k-points): 20 s on 4 vCPUs (AMD EPYC).", "r²SCAN single point with band energies, 4 runs (8 atoms, 420 k-points): from 9 s (bands at 322 k-points) to 15 s (bands at 792 k-points) on 16 vCPUs (AMD EPYC), summing to 44 s.", "BoltzTraP2, band interpolation and Boltzmann transport, 3 runs (8 atoms, 7 bands): from 12 s (130 irreducible k-points) to 13 s (322 irreducible k-points) on 4 vCPUs (AMD EPYC), summing to 37 s.", "Together these used 16 vCPU-minutes."]}}